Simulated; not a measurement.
{"formula": "NbRhTe5", "space_group": "Cmcm", "property": "electric field gradients and quadrupole couplings", "method": {"name": "r²SCAN+rVV10", "program": "dft", "known_error": "In our tests on 74 crystals, 83 quadrupole couplings of various elements lay typically 10% from the measured ones, and within 25% four times in five, though small ones can be far off."}, "notes": ["The gradients are for atoms at rest. Vzz is the tensor's principal value of largest size. A coupling is the size of eQVzz/h, for the isotope's tabulated quadrupole moment Q (Stone, IAEA, INDC(NDS)-0833, 2021). A site's number counts its element's sites in the structure's order.", "Spin–orbit coupling is left out, which can move the gradients at and beside Te. In our tests it moved some heavy elements' by next to nothing, and Bi's in Bi₂Se₃ by over half."], "caution": "Some of these results are doubtful; see the notes after them.", "structure": {"cell": {"a": 3.664, "b": 13.256, "c": 15.643}, "sites": [["Rh", "4a", 0, 0, 0], ["Nb", "4c", 0, 0.4853, 0.25], ["Te", "4c", 0, 0.8249, 0.25], ["Te", "8f", 0, 0.0978, 0.1457], ["Te", "8f", 0, 0.3885, 0.0784]], "relaxed_in": "r²SCAN+rVV10", "starting_structure": "a calculated one, made by putting other elements into a structure from the Materials Project or the Crystallography Open Database and relaxing it with the learned potential PET-OMat"}, "values": {"sites": {"Rh": {"Vzz_1e21_V_per_m2": -4.0, "asymmetry": 0.9}, "Nb": {"Vzz_1e21_V_per_m2": -3.09, "asymmetry": 0.15, "Vzz_axis": "along c", "isotope": "93Nb", "quadrupole_coupling_size_MHz": 23.9, "highest_NQR_line_MHz": 3.97}, "Te1": {"Vzz_1e21_V_per_m2": -22.0, "asymmetry": 0.63}, "Te2": {"Vzz_1e21_V_per_m2": 8.67, "asymmetry": 0.79}, "Te3": {"Vzz_1e21_V_per_m2": -19.4, "asymmetry": 0.15}}}, "ground_state": {"method": "r²SCAN+rVV10", "program": "dft", "energy_above_hull_meV_per_atom": 41, "magnetic_order": "none"}, "notes_on_the_results": {"notes": ["By Löwdin's projections, Nb's d orbitals hold 4.30 electrons, and dxy + dx²−y² − (dxz + dyz)/2 − dz² is −0.14, with z along the axis of Vzz. These counts move charge from anions to cations, so they compare only between sites with like neighbours, and to about 0.03 electron. A positive imbalance makes Vzz more positive, but uneven p orbitals, which aren't counted, often outweigh it.", "At Rh, Te1, Te2 and Te3, a coarser mesh of k-points may change the gradient by up to a quarter, or by 0.04 × 10²¹ V/m² where it is small.", "Where the asymmetry is near 1, Vzz's sign and axis say little."]}, "run_times": {"this_property": ["r²SCAN+rVV10 single point with electric field gradients, 2 runs (14 atoms): 19 s (324 k-points) and 30 s (576 k-points) on 16 vCPUs.", "r²SCAN+rVV10 single point (14 atoms, 324 k-points): 30 s on 16 vCPUs (AMD EPYC).", "Together these used 21 vCPU-minutes."]}}